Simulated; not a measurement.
{"formula": "CrFe3Rh12", "space_group": "P4/mmm", "property": "band gap", "method": {"name": "HSE06, without phonons or spin–orbit coupling", "program": "dft", "known_error": "In our tests HSE06 closed several narrow gaps, of up to 0.3 eV, and an optical one of 0.75 eV. A zero can also be false where the real crystal has a lower symmetry."}, "notes": ["The remaining notes are on the crystal's structure and ground state.", "r²SCAN puts the magnetic metals Cr, Fe and Co too low in energy beside many of their compounds, so one that has been made can seem unstable, most of all where that element is among its competing phases.", "r²SCAN can give a metal moments that are too large, or that the real one lacks, and can choose the wrong order."], "structure": {"cell": {"a": 3.778, "c": 15.137}, "sites": [["Cr", "1a", 0, 0, 0], ["Fe", "1b", 0, 0, 0.5], ["Fe", "2g", 0, 0, 0.252], ["Rh", "1c", 0.5, 0.5, 0], ["Rh", "1d", 0.5, 0.5, 0.5], ["Rh", "2h", 0.5, 0.5, 0.2494], ["Rh", "4i", 0, 0.5, 0.1242], ["Rh", "4i", 0, 0.5, 0.3749]], "relaxed_in": "r²SCAN", "starting_structure": "a calculated one from the Alexandria database"}, "values": {"band_gap_eV": 0.0}, "ground_state": {"method": "r²SCAN", "program": "dft", "energy_above_hull_meV_per_atom": 12, "band_gap_eV": 0.0, "magnetic_order": "ferrimagnetic"}, "notes_on_the_results": {"notes": ["Neither spin has a gap at the Fermi level in HSE06."]}, "run_times": {"this_property": ["HSE06 single point with band energies (16 atoms, 98 k-points, bands at 11 k-points, spin-polarised): 74 s on 16 vCPUs (AMD EPYC).", "HSE06 single point (16 atoms, 98 k-points, spin-polarised): 39 s on 16 vCPUs (AMD EPYC).", "Together these used 30 vCPU-minutes."]}}